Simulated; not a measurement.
{"formula": "SrThAs2", "space_group": "R-3m", "property": "relaxed structure and formation energy", "method": {"name": "r²SCAN+rVV10", "program": "our DFT code"}, "notes": ["A learned potential took the relaxation's first steps, and DFT finished it. No distortion of lower symmetry was looked for, except any that an order of spins or orbitals brings, so the crystal may be unstable against one.", "The values with spin–orbit coupling rest on a further run, with no atom moved. All the others leave it out. In our tests on ThN and ThTe, the coupling raised the formation energy by 0.01 eV per atom in our DFT code, but by 0.06 and 0.03 in VASP.", "The hull is built from a list of measured and predicted phases of these elements, in the same method. Most of those were relaxed by a learned potential and then loosely by DFT, which in a few left the potential's cell as it was.", "In our tests the cohesive energies of Th to Cm missed by up to 1 eV per atom.", "The formation energy is relative to fcc Sr (ferromagnetic in r²SCAN+rVV10, unlike the real metal; the moments lower that metal by about 8 meV per Sr atom), fcc Th and grey As.", "Our list of phases has no other structure of this formula, so none was compared.", "Thorium has no stable isotope, so this crystal is radioactive.", "With spin–orbit coupling a gap in r²SCAN+rVV10 is usually too narrow, so it needn't be nearer the real one than the gap without."], "caution": "Some of these results are doubtful; see the notes after them.", "structure": {"cell": {"a": 4.347, "c": 21.483}, "sites": [["Sr", "3a", 0, 0, 0], ["Th", "3b", 0, 0, 0.5], ["As", "6c", 0, 0, 0.2425]], "relaxed_in": "r²SCAN+rVV10", "before_relaxation": {"source": "a calculated one from the Alexandria database", "space_group": "R-3m", "cell": {"a": 4.369, "c": 21.624}, "sites": [["Sr", "3a", 0, 0, 0], ["Th", "3b", 0, 0, 0.5], ["As", "6c", 0, 0, 0.2421]]}}, "values": {"formation_energy_eV_per_atom": -1.611, "energy_above_hull_meV_per_atom": 0, "cohesive_energy_eV_per_atom": 5.22, "band_gap_eV": 0.65, "gap_is_direct": false, "least_direct_gap_eV": 0.95, "density_g_per_cm3": 6.65, "volume_Å3_per_atom": 29.3, "magnetic_order": "none", "formation_energy_with_spin_orbit_eV_per_atom": -1.614, "band_gap_with_spin_orbit_eV": 0.53, "least_direct_gap_with_spin_orbit_eV": 0.82, "dimensions_of_bonding": 3, "is_polar": false, "nearest_neighbours_Å": {"Th–As": 2.99, "Sr–As": 3.18}, "neighbours": {"Sr": "6 As at 3.18 Å [SrAs₆ octahedron, angles 86 to 94°]", "Th": "6 As at 2.99 Å [ThAs₆ octahedron, angles 87 to 93°]", "As": "3 Th at 2.99 Å and 3 Sr at 3.18 Å"}, "lowest_mixture_of_other_formulas": [{"formula": "SrTh2As3", "space_group": "Immm", "share_of_atoms": 0.75, "formation_energy_eV_per_atom": -1.598, "structure_is_from": "Alexandria"}, {"formula": "SrAs", "space_group": "P-62m", "share_of_atoms": 0.25, "formation_energy_eV_per_atom": -1.297, "structure_is_from": "the Materials Project"}], "energy_above_that_mixture_meV_per_atom": -88}, "notes_on_the_results": {"notes": ["With a gap as narrow as this crystal's, r²SCAN+rVV10 can put the wrong valley lowest, as it does in Ge.", "Through its 6 As, Sr shares edges with 6 Sr and 6 Th, and corners with 6 Th. Through its 6 As, Th shares edges with 6 Sr and 6 Th, and corners with 6 Sr.", "The relaxed crystal is itself among the listed phases, one from Alexandria.", "No moments survive from a start with parallel spins.", "The band gap is indirect, from Γ to the zone-boundary point k = (0, 0.5, 1). The least direct gap lies at the zone-boundary point k = (0, 0.5, 1). Here k is in the reciprocal axes of the conventional cell.", "At its size, the gap in r²SCAN+rVV10 is typically 20 to 40% too narrow, by our tests, and can be under half the real one."], "on_the_method": {"known_error": "On compounds with a large volume per atom in our tests, it missed measured formation enthalpies by 0.06 eV per atom and volumes by 1.7% on average. Its competing phases and elements may have used any of our builds. Put on one zero, their energies agreed within 0.13 meV per atom in nine of ten, but about one magnetic run in fifty ended in another state."}}, "run_times": {"relaxation_and_ground_state": ["The learned potential PET-MAD, first guess at the structure, which DFT may not use (4 atoms): 13 s on 4 vCPUs (Intel Xeon).", "Our DFT code, r²SCAN+rVV10 single point, 3 runs (4 atoms): from 4 s (392 k-points) to 7 s (108 k-points, spin-polarised) on 4 vCPUs (AMD EPYC), summing to 16 s.", "Our DFT code, r²SCAN+rVV10 relaxation (4 atoms, 196 k-points, 4 steps): 10 s on 4 vCPUs (AMD EPYC).", "Our DFT code, r²SCAN+rVV10 single point with band energies, 2 runs (4 atoms, 196 k-points): 6 s (bands at 98 k-points) and 7 s (bands at 8 k-points) on 4 vCPUs (AMD EPYC).", "Our DFT code, r²SCAN+rVV10+SOC single point with band energies (4 atoms, 108 k-points, bands at 10 k-points): 9 s on 4 vCPUs (AMD EPYC).", "Our DFT code, r²SCAN+rVV10+SOC single point with band energies (4 atoms, 108 k-points, with a search for the band edges over many further k-points): 5 s on 16 vCPUs (AMD EPYC).", "Together these used 5.4 vCPU-minutes."]}}